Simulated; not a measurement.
{"formula": "Sr2Au3In4Ga", "space_group": "P-4m2", "property": "electric field gradients and quadrupole couplings", "method": {"name": "r²SCAN", "program": "dft", "known_error": "These runs use's own PAW data, which differ from the ground state's."}, "notes": ["The gradients are for atoms at rest. Vzz is the tensor's principal value of largest size. A coupling is the size of eQVzz/h, for the isotope's tabulated quadrupole moment Q (Stone, IAEA, INDC(NDS)-0833, 2021). A site's number counts its element's sites in the structure's order.", "Spin–orbit coupling is left out, which can move the gradients at and beside Au and In. In our tests it moved some heavy elements' by next to nothing, and Bi's in Bi₂Se₃ by over half."], "caution": "Some of these results are doubtful; see the notes after them.", "structure": {"cell": {"a": 4.639, "c": 11.565}, "sites": [["Sr", "2g", 0, 0.5, 0.2452], ["Au", "1a", 0, 0, 0], ["Au", "2g", 0, 0.5, 0.6358], ["In", "1c", 0.5, 0.5, 0.5], ["In", "1d", 0, 0, 0.5], ["In", "2g", 0, 0.5, 0.8693], ["Ga", "1b", 0.5, 0.5, 0]], "relaxed_in": "r²SCAN", "starting_structure": "a calculated one from the Alexandria database"}, "values": {"sites": {"Sr": {"Vzz_1e21_V_per_m2": 2.37, "asymmetry": 0.41, "isotope": "87Sr", "quadrupole_coupling_size_MHz": 17.5, "highest_NQR_line_MHz": 2.87}, "Au1": {"Vzz_1e21_V_per_m2": -7.13, "asymmetry": 0.0, "Vzz_axis": "along c", "isotope": "197Au", "quadrupole_coupling_size_MHz": 94.3, "highest_NQR_line_MHz": 47.2}, "Au2": {"Vzz_1e21_V_per_m2": -4.27, "asymmetry": 0.54, "Vzz_axis": "along c (towards a neighbouring In)", "isotope": "197Au", "quadrupole_coupling_size_MHz": 56.4, "highest_NQR_line_MHz": 29.6}, "In1": {"Vzz_1e21_V_per_m2": -3.62, "asymmetry": 0.0, "isotope": "115In", "quadrupole_coupling_size_MHz": 67.6, "highest_NQR_line_MHz": 11.3}, "In2": {"Vzz_1e21_V_per_m2": -2.82, "asymmetry": 0.0, "isotope": "115In", "quadrupole_coupling_size_MHz": 52.6, "highest_NQR_line_MHz": 8.76}, "In3": {"Vzz_1e21_V_per_m2": -1.91, "asymmetry": 0.11, "isotope": "115In", "quadrupole_coupling_size_MHz": 35.7, "highest_NQR_line_MHz": 5.94}, "Ga": {"Vzz_1e21_V_per_m2": -5.56, "asymmetry": 0.0, "isotope": "69Ga", "quadrupole_coupling_size_MHz": 23.0, "highest_NQR_line_MHz": 11.5}}}, "ground_state": {"method": "r²SCAN", "program": "dft", "energy_above_hull_meV_per_atom": 29, "magnetic_order": "none"}, "notes_on_the_results": {"notes": ["At Au2, a coarser mesh of k-points changes the gradient by 8%.", "By Löwdin's projections in the DFT code, Au1's d orbitals hold 9.65 electrons, and dxy + dx²−y² − (dxz + dyz)/2 − dz² is +0.01, with z along the axis of Vzz; Au2's d orbitals hold 9.63 electrons, and dxy + dx²−y² − (dxz + dyz)/2 − dz² is 0.00, with z along the axis of Vzz. These counts move charge from anions to cations, so they compare only between sites with like neighbours, and to about 0.03 electron. A positive imbalance makes Vzz more positive, but uneven p orbitals, which aren't counted, often outweigh it.", "The gradient at Au1 and Au2 is less sure than the known error says. Those of linear gold(I) were 11 to 38% too small, and those of square-planar gold(III) up to 1.9 mm/s off, most of all where the measured one is near zero.", "At Sr, In1, In2, In3 and Ga, a coarser mesh of k-points may change the gradient by up to a quarter, or by 0.04 × 10²¹ V/m² where it is small."]}, "run_times": {"this_property": ["r²SCAN single point with electric field gradients (10 atoms, 1,620 k-points): 2.8 min on 4 vCPUs (Intel Xeon).", "r²SCAN single point with electric field gradients on a coarser k-mesh as a check (10 atoms, 768 k-points): 95 s on 4 vCPUs (Intel Xeon).", "r²SCAN single point (10 atoms, 384 k-points): 44 s on 4 vCPUs (AMD EPYC).", "Together these used 21 vCPU-minutes."]}}